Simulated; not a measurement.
{"step": "Ru(tmm)(CO)3* → Ru(CH2C(CH)CH2)(CO)3* + H*", "covered_by": "tmm*, 4 in the cell, or 2.4 a nm²", "abbreviations": {"tmm": "trimethylenemethane, C4H6"}, "face": "Ru(10-15)", "about": "Part of a network of reactions for the thermal atomic layer deposition of Ru on itself. The slab was cut from the crystal at rev-vdW-DF2's lattice (a = 2.711, c = 4.276 Å), and is 7.2 Å thick, with its lowest 50% of atoms held. It has narrow (0001) terraces, between steps of both close-packed sorts. In rev-vdW-DF2's tests of this slab with Cl, CO and an adatom, a finer k-mesh than the energies' moved an energy of adsorption by up to 0.01 eV (0.6%), a wider cell (where the site was the same) by 0.01 eV (0.6%), and more held layers by 0.13 eV (7.0%), where the percentages are of those energies' mean size.", "method": "Plane-wave PAW DFT in our DFT code. rev-vdW-DF2 made the structures and vibrations, from starts that learned potentials proposed, and r²SCAN+rVV10, optB88-vdW and RPBE are single points on those structures. optB88-vdW is close kin to rev-vdW-DF2, so their agreement shows little. RPBE has no dispersion, so it binds large fragments too weakly, to the slab and to each other. A star marks what is adsorbed. Energies are electronic, with no zero-point energy unless they say so. PET-MAD ran with D3 dispersion. The slab is Ru100, with its lowest 50 atoms held, in a cell of 1.69 nm² by 25 Å, with a dipole correction. Its k-mesh is 2×2 shifted for structures and 2×2 shifted for energies, which are extrapolated from a Gaussian smearing of 0.2 eV. Each energy had a search for lower electronic states. rev-vdW-DF2's also tested for a magnet, and the other methods have spin only where it found one. In a bond or a structure the slab's atoms are marked (s) and the layer's (l), and z is from the slab's highest atom under the layer alone. Atoms count as bonded within 1.22 times the sum of their covalent radii plus 0.1 Å, and hollows of different stacking aren't told apart. Wavenumbers are with the slab held still, so by the reduced mass the stretch of a bond to one of its atoms is too low, by up to about half where that atom is much the lighter. The layer is held still too, so the stretch of a heavy atom's bond to one of its light atoms can be several times too low. The layer's copies are spectators, and whatever the equation names is added to them. Every structure has that same count, which stay whole on the slab but are arranged anew, and its energy is taken against the layer alone, as its own search arranged it, which needn't be the lowest way. What is added can squeeze the spectators into the rest of a small cell, which can cost more than on a wide face at this coverage. Only a metal atom that is added, bare or in a complex, may bond to spectators, and not if one of its ligands is their like. Any other bond to one counts as another species, and so as another step. Whether such a layer would form, or last at a process's temperature, isn't tested here. Each reactant and product is at its lowest found, in a cell of its own with the whole layer. But Ru(tmm)(CO)3* was sought by landing the free molecule, so a lower form may lie behind a barrier. A path may pass through such a form, and the values still count from the given one.", "the_layer_alone_in_rev-vdW-DF2": {"copies_by_their_bonds": {"C to 1 Ru (×4)": 3, "C to 1 Ru (×3)": 1}}, "search": "The learned potential PET-MAD began 18 scans and 40 guesses with the bonds half made, tried tops in 64 further arrangements of the spectators, and refined the lowest. Another search began from a low pose of Ru(tmm)(CO)3* that DFT had relaxed, and DFT also tried pulling that apart. DFT tried only the lowest few paths, and a lower one may exist. Moves between sites, of the spectators too, are taken to be faster than the step.", "known_errors": ["Against 15 barriers of small molecules on Ru, Rh, Ir and NiAl, derived from measurements (three are those of functionals that match molecular beams, one of them RPBE), the mean absolute error was 0.41 eV (46% of the mean size) in rev-vdW-DF2, 0.50 (55%) in r²SCAN+rVV10, 0.35 (39%) in optB88-vdW and 0.16 (18%) in RPBE. On average rev-vdW-DF2 put the 7 from the gas 0.56 eV (77%) too low, the 5 splittings on the surface 0.29 eV (31%) too low and the 3 recombinations 0.28 eV (22%) too high. In rev-vdW-DF2, 29 differences between them of over 0.2 eV (0.87 on average) were 58% off, and 86% had the right sign. So rev-vdW-DF2 missed our pass mark (0.2 eV and 25%, with differences under 50% off and 85% right in sign). RPBE met it. Trends between faces are barely tested. No measured case had a halogen, a precursor or a large ligand, or was on Mo or a silicide.", "In all 26 whole reactions that were checked against tabulated enthalpies (of metal halides, carbonyls and RuO₄), all four methods put the way from the gaseous precursor to the film too far uphill, by a mean 1.6 to 1.9 eV a molecule (47% to 57% of the mean size). Their spread doesn't show this error, and how it's shared among the steps is unknown.", "That check is of clean faces. Among spectators only two values were checked, water's binding among O on Ru and CO's barrier to burning among O on Rh (with 0.44 of a layer, against the measured 0.5), and the mean absolute error was 0.18 eV (20% of the mean size) in rev-vdW-DF2, 0.33 (37%) in r²SCAN+rVV10, 0.18 (21%) in optB88-vdW and 0.27 (30%) in RPBE. These are too few for a pass.", "A lower arrangement may exist. A fragment that is no step's reactant has seldom had such a start.", "Of 161 random states and tops on covered faces, a search twice as long from another seed found one lower by over 0.1 eV for 29 (18%), by 1.12 eV at most, and only a higher one for 25. It found one for 1 of the 2 that had none.", "In 14 random cases with no spin in the narrower cells, VASP's r²SCAN+rVV10 gave the saddles' heights over their two ends within 0.008 eV of this program's on average (1.0% of their mean size), and 0.04 eV at worst."], "outcome": "The top is a saddle that was converged on DFT's forces, with a negative curvature along its mode. DFT relaxations from its two sides gave the structures before and after it. Those could stop at 0.05 eV/Å, so either may be a shelf and no true minimum.", "top_above_the_reactants_eV": {"covered": {"rev-vdW-DF2": 0.8, "r²SCAN+rVV10": 0.81, "optB88-vdW": 1.03, "RPBE": 0.86, "range": "0.23 eV, 26% of their mean size (0.23 eV without RPBE)"}, "clean": {"r²SCAN+rVV10": 0.73, "optB88-vdW": 0.83, "RPBE": 0.84}}, "top_above_the_free_molecule_eV": {"covered": {"rev-vdW-DF2": -2.48, "r²SCAN+rVV10": -3.1, "optB88-vdW": -1.92, "RPBE": 1.84, "range": "4.94 eV, 212% of their mean size (1.18 eV without RPBE)", "signs": "differ, but only by RPBE's"}, "clean": {"rev-vdW-DF2": -4.06, "r²SCAN+rVV10": -4.7, "optB88-vdW": -3.76, "RPBE": -1.39}}, "rise_of_the_top_from_the_clean_face_eV": {"r²SCAN+rVV10": 1.59, "optB88-vdW": 1.84, "RPBE": 3.24, "signs": "agree"}, "entrance": "PET-MAD pressed the molecule through the layer onto the slab and lifted it off in several ways, and DFT relaxed only the highest point of the lowest one or two, with the height of its centre held and springs that keep its bonds from stretching far, which can raise it. A point whose layer then moved by over 0.8 Å is passed over, so the easiest way in may be lower. It lay 4.9 Å from the slab, and at -0.27 eV against the free molecule in rev-vdW-DF2. So no clear barrier over the gas was seen, but the potential may hide one further in. The layer moved by up to 0.4 Å in that relaxation, so a point further in may lie higher.", "rates": {"about": "By transition-state theory, at kT/h over the highest in free energy of the top and the two sides, with no tunnelling, diffusion or count of equivalent paths. Where two fragments meet, a constant is per site, and is to be multiplied by both coverages. The adsorbate's atoms vibrate harmonically on a rigid slab, with imaginary modes and those under 50 cm⁻¹ raised to that, which understates the entropy of what is loosely bound. They leave out the layer's own vibrations and the entropy of its arrangements. The products apart have no energy here, so no rise to them is counted.", "°C": [200, 300, 400], "forward": {"rev-vdW-DF2_zero_point_change_to_the_top_eV": -0.23, "rev-vdW-DF2_prefactor_over_the_top_at_300_°C_per_s": "1.4e+14", "log10_rate_constant_per_s": {"rev-vdW-DF2": [8.0, 9.1, 10.0], "r²SCAN+rVV10": [7.8, 9.0, 9.9], "optB88-vdW": [5.5, 7.1, 8.2], "RPBE": [7.3, 8.6, 9.5], "range": [2.5, 2.0, 1.8], "range_without_RPBE": [2.5, 2.0, 1.8]}}, "from_the_gas": {"about": "Of an ideal gas that is trapped at every collision, and then either leaves or takes this step, on 15 sites a nm². It assumes a free way to where the path begins, which may be a ready hole in the layer, so the real chance may be orders of magnitude lower.", "collisions_per_site_and_s_at_10_Pa": [5200.0, 4700.0, 4400.0], "log10_chance_per_collision_if_the_way_in_is_free": {"rev-vdW-DF2": [0.0, 0.0, 0.0], "r²SCAN+rVV10": [0.0, 0.0, 0.0], "optB88-vdW": [0.0, 0.0, 0.0], "RPBE": [-23.3, -20.2, -18.0], "range": [23.3, 20.2, 18.0], "range_without_RPBE": [0.0, 0.0, 0.0]}}}, "in_rev-vdW-DF2": {"apart": {"Ru(tmm)(CO)3*": "Ru to 5 Ru; C to 1 Ru (×3); C to 2 Ru; O to 1 Ru; C to 4 Ru"}, "along_the_path": {"before": {"eV_against_the_top_on_the_structures_mesh": -0.32, "parting_C2–H3_Å": 1.15, "bonded": "Ru to 5 Ru; C to 2 Ru (×4); H to 1 Ru; C to 1 Ru (×2); O to 2 Ru"}, "top": {"eV_against_the_top_on_the_structures_mesh": 0.0, "parting_C2–H3_Å": 1.59, "bonded": "Ru to 5 Ru; C to 2 Ru (×4); H to 1 Ru; C to 1 Ru (×2); O to 2 Ru"}, "after": {"eV_against_the_top_on_the_structures_mesh": -0.67, "parting_C2–H3_Å": 3.15, "bonded": "Ru to 5 Ru; C to 2 Ru (×3); H to 3 Ru; C to 1 Ru (×3); O to 2 Ru"}}, "at_the_top": {"bonds_to_the_slab_Å": {"Ru1–Ru(s)": [2.72, 2.72, 2.79, 2.97, 3.0], "C2–Ru(s)": [2.15, 2.17], "H3–Ru(s)": [1.65], "C5–Ru(s)": [2.1], "C6–Ru(s)": [2.35, 2.39], "C9–Ru(s)": [2.32, 2.41], "C12–Ru(s)": [2.03], "C14–Ru(s)": [2.03, 2.06], "O15–Ru(s)": [2.31, 2.31]}, "own_bonds_Å": {"Ru1–C2": 2.45, "Ru1–H4": 2.0, "C2–H4": 1.15, "C2–C5": 1.5, "C5–C6": 1.45, "C5–C9": 1.46, "Ru1–C12": 2.05, "C12–O13": 1.19, "Ru1–C14": 2.06, "C14–O15": 1.3, "Ru1–C16": 1.87, "C16–O17": 1.16}, "bader_charge_e": -1.68, "bader_charges_e": {"Ru1": 0.54, "C2": -0.34, "C5": -0.08, "C6": -0.21, "C9": -0.23, "C12": 0.67, "O13": -1.1, "C14": 0.28, "O15": -1.07, "C16": 0.89, "O17": -1.12}, "work_function_eV": {"the_layer_alone": 4.22, "with_it": 4.43}, "wavenumbers_cm-1": "841i 54 66 82 88 137 138 153 188 197 227 233 255 291 303 331 361 395 399 407 411 434 467 483 515 533 556 575 603 646 666 816 855 916 950 985 995 1108 1169 1245 1261 1375 1379 1702 1884 1930 2433 2862 2912 3035 3039", "to_the_nearest_spectators_Å": ["H3–H(l) 1.99", "H10–H(l) 2.19", "C12–C(l) 3.00"], "structure_Å": "Ru1 0.00 0.00 0.88; C2 -0.89 -2.29 0.87; H3 0.18 -3.45 0.71; H4 -0.09 -1.87 1.57; C5 -2.05 -2.90 1.61; C6 -3.27 -2.14 1.82; H7 -3.12 -1.05 1.93; H8 -3.99 -2.56 2.52; C9 -2.09 -4.34 1.79; H10 -1.11 -4.82 1.93; H11 -2.87 -4.73 2.46; C12 1.88 -0.32 1.63; O13 2.39 -0.50 2.70; C14 -0.44 1.92 0.27; O15 -1.20 2.92 0.63; C16 -0.75 0.47 2.53; O17 -1.24 0.82 3.52; Ru(s) -0.46 1.04 -1.59; Ru(s) 0.86 -1.34 -1.63; Ru(s) -1.74 -1.24 -0.80; Ru(s) 1.54 2.10 -0.13; Ru(s) 2.80 -0.24 -0.17; Ru(s) -0.44 -3.57 -0.81; Ru(s) -3.10 -3.47 -0.11; Ru(s) -4.33 -1.04 -0.02; Ru(s) -1.72 -5.82 -0.08; Ru(s) -1.77 3.40 -1.56; Ru(s) 0.25 4.52 -0.17; H(l) 2.03 -3.54 1.41; H(l) -0.85 -6.92 2.52; C(l) 2.25 2.64 1.86"}}, "notes": ["In RPBE the reactant lies above the free molecule at this structure, so barriers and rates from that state mean little there."], "doubts": ["Some of these results are doubtful; see the notes after them."], "notes_on_the_results": {"doubts": ["Ru(tmm)(CO)3* has a ligand that touches its Ru only by another atom than the usual C, which is 2.73 Å away.", "On PET-MAD 10 of 64 starts of Ru(tmm)(CO)3* on the clean face broke up, so it may split as it lands. Its state is only the lowest that stayed whole."]}, "run_times": ["a search for a fragment's layers with the learned potential PET-MAD (200 atoms): 4,009 s on 16 vCPUs (Intel Xeon).", "anneals by molecular dynamics, and relaxations with a learned potential, and not DFT (140 atoms): 66 s on one shared H100.", "relaxations with a learned potential, and not DFT (140 atoms): 1 s on one shared H100.", "rev-vdW-DF2 relaxation of a slab in our DFT code, 4 runs (140 atoms): 264 to 393 s each on 16 vCPUs (AMD EPYC, Intel Xeon).", "rev-vdW-DF2 single point on a slab in our DFT code, with a search for lower electronic states, 3 runs (140 to 157 atoms): 64 to 909 s each on 16 vCPUs (AMD EPYC, Intel Xeon).", "a search for a fragment's poses with the learned potential PET-MAD (117 atoms): 899 s on 16 vCPUs (AMD EPYC).", "a search for a step's saddles with the learned potential PET-MAD, 3 runs (117 to 157 atoms): 1,086 to 3,104 s each on 16 vCPUs (Intel Xeon).", "a search for a fragment's poses among spectators with the learned potential PET-MAD (157 atoms): 2,025 s on 16 vCPUs (Intel Xeon).", "rev-vdW-DF2 search for a saddle and its ends in our DFT code, with the learned potential PET-MAD choosing the steps, 3 runs (157 atoms): 1,530 to 4,417 s each on 16 vCPUs (AMD EPYC, Intel Xeon).", "r²SCAN+rVV10 single point on a slab in our DFT code, with a search for lower electronic states, 2 runs (140 to 157 atoms): 327 to 701 s each on 16 vCPUs (AMD EPYC, Intel Xeon).", "optB88-vdW single point on a slab in our DFT code, with a search for lower electronic states, 2 runs (140 to 157 atoms): 146 to 259 s each on 16 vCPUs (Intel Xeon).", "RPBE single point on a slab in our DFT code, with a search for lower electronic states, 2 runs (140 to 157 atoms): 62 to 161 s each on 16 vCPUs (AMD EPYC, Intel Xeon).", "rev-vdW-DF2 force constants of an adsorbate by finite differences in our DFT code, 3 runs (157 atoms): 1,476 to 2,466 s each on 16 vCPUs (AMD EPYC, Intel Xeon)."]}